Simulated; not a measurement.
{"formula": "CeRh3", "space_group": "Pm-3m", "property": "relaxed structure and ground state", "method": {"name": "vdW-DF3-opt2", "program": "VASP 6.6.1", "in_general": "The crystal is relaxed with density functional theory in VASP, a plane-wave PAW code, using vdW-DF3-opt2, a nonlocal van der Waals functional, with spin. DFT starts from a learned potential's guess (PET-MAD or PET-OMat) where that lies near the starting structure, and from the starting structure too where the guess goes far. A few collinear magnetic orders are tried wherever a moment survives, and the relaxation keeps the starting symmetry unless such an order lowers it. All this is at 0 K, for perfectly ordered crystals, without zero-point energy, spin–orbit coupling or a Hubbard U. VASP gives the energies, forces and stresses, and our own optimiser moves the atoms and the cell, with the stress corrected for the finite cutoff."}, "notes": ["Ce's 4f electrons are in the valence. Functionals often place such levels poorly, and we haven't tested vdW-DF3-opt2 on them."], "structure": {"cell": {"a": 4.031}, "sites": [["Ce", "1a", 0, 0, 0], ["Rh", "3c", 0, 0.5, 0.5]], "relaxed_in": "vdW-DF3-opt2", "starting_structure": "a measured one from the Crystallography Open Database", "before_relaxation": {"space_group": "Pm-3m", "cell": {"a": 4.023}, "sites": [["Ce", "1a", 0, 0, 0], ["Rh", "3c", 0, 0.5, 0.5]]}}, "values": {"volume_Å3_per_atom": 16.37, "density_g_per_cm3": 11.38, "formation_energy_eV_per_atom": -0.617, "band_gap_eV": 0.0, "magnetic_order": "none"}, "measured": ["Measured at an unlisted temperature: a = 4.023 Å (Harris et al., Journal of the Less-Common Metals 29, 299, 1972; COD 1524497). The relaxed volume is 0.6% larger."], "notes_on_the_results": {"notes": ["Relaxed CeRh₃: space group Pm-3m, 4 atoms in the primitive cell, 16.37 Å³ per atom, 11.38 g/cm³", "Neighbours: Ce has 12 Rh at 2.85 Å [cuboctahedron]. Rh has 4 Ce at 2.85 Å and 8 Rh at 2.85 Å [cuboctahedron].", "Formation energy: −0.617 eV per atom, from fcc Ce (space group Fm-3m) and fcc Rh (space group Fm-3m).", "Magnetism: no moments. No lower state came from starting with parallel spins.", "Band gap (vdW-DF3-opt2): none, so it is a metal. The density of states at the Fermi level, averaged over about 0.1 eV, is 0.86 per eV per atom."]}, "run_times": {"this_calculation": ["VASP, vdW-DF3-opt2 single point, 3 runs (4 atoms, light settings): from 38 s (500 k-points) to 58 s (500 k-points, spin-polarised) on 16 vCPUs (AMD EPYC), summing to 2.3 min.", "The learned potential PET-OMat, finite-difference Hessian to precondition DFT's relaxation, 2 runs (4 atoms): 7 to 9 s each on 4 vCPUs (AMD EPYC).", "VASP, vdW-DF3-opt2 relaxation, 2 runs (4 atoms, 3 steps): 2.3 min (500 k-points) and 3.1 min (13×13×13 k-mesh) on 16 vCPUs.", "VASP, vdW-DF3-opt2 single point with band energies (4 atoms, 686 k-points, bands at 78 k-points): 65 s on 16 vCPUs (AMD EPYC).", "Together these used 2.4 vCPU-hours."]}}